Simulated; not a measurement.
{"formula": "Cs2NaRuCl6", "space_group": "P-3m1", "property": "orbital make-up of the electronic states", "method": {"name": "r²SCAN+rVV10, with Löwdin's projections of the states", "program": "our DFT code", "known_error": "In our tests on 61 crystals, our DFT code and VASP agreed within 0.05 eV on a centre and 1 point on a share nine times in ten, but another choice of orbitals often changes a share by 10 to 60% of itself, and typically moves a centre by 0.1 eV, or by 0.3 for an early metal's d and 0.7 for a metal's p."}, "notes": ["Our DFT code projects the states on free atoms' orbitals, made orthogonal by Löwdin's method, and our own script averages over energy, so counts and shares are approximate.", "A shell's centre is the mean energy of the middle 80% of its filled states, over all its element's atoms, and its marks are the means around their 10% and 90% points. Its count includes its share of the bonds, so a formally empty shell has one too.", "Energies are from the valence-band top, and states are counted down to −12 eV, or −17 for Cs 5p and Cl 3p. A shell may have gaps between its marks, so its centre is a mean and needn't be a level. Weight in a distant band can pull a mark far out, and the centre too.", "The shares of the highest filled and the lowest empty state are means over any states that are degenerate with them. Those within 0.3 eV can differ, since a flatter band nearby can outweigh that state.", "The rest of the states lies in shells that aren't named, such as most elements' outer s, or in no orbital, as between the atoms. Most metals' empty p shells aren't projected on, so their neighbours' counts and shares take in part of that weight.", "The empty d shell of Cs isn't projected on, so the other atoms' shares take in part of that weight.", "These states are calculated without spin–orbit coupling, which would split Cs 5p.", "The remaining notes are on the crystal's structure and ground state.", "Without a U, the gap in r²SCAN+rVV10 of a compound with moments on an open d shell can be several times too narrow.", "r²SCAN+rVV10 can choose the wrong magnetic order, or give one to a crystal that really has none."], "caution": "The crystal's structure or ground state is in some doubt; see the notes after the results.", "structure": {"cell": {"a": 7.13, "c": 6.328}, "sites": [["Cs", "2d", "1/3", "2/3", 0.2553], ["Na", "1a", 0, 0, 0], ["Ru", "1b", 0, 0, 0.5], ["Cl", "6i", 0.1595, 0.8405, 0.714]], "relaxed_in": "r²SCAN+rVV10", "starting_structure": "a calculated one, made by putting other elements into a structure from the Materials Project or the Crystallography Open Database and relaxing it with the learned potential PET-OMat"}, "values": {"filled_shells": {"Cs 5p": {"electrons_per_atom": 6.0, "centre_eV": -7.62, "lower_mark_eV": -7.7, "upper_mark_eV": -7.3}, "Ru 4d": {"electrons_per_atom": 6.6, "centre_eV": -2.35, "lower_mark_eV": -4.7, "upper_mark_eV": -0.1}, "Cl 3p": {"electrons_per_atom": 5.5, "centre_eV": -3.12, "lower_mark_eV": -4.7, "upper_mark_eV": -1.9}}, "shares_within_0.3_eV_of_the_valence_band_top_percent": {"Ru 4d": 72, "Cl 3p": 26, "the rest": 2}, "shares_within_0.3_eV_of_the_conduction_band_bottom_percent": {"Ru 4d": 79, "Cl 3p": 19, "the rest": 3}, "shares_of_the_highest_filled_state_percent": {"Ru 4d": 70, "Cl 3p": 29, "the rest": 1}, "shares_of_the_lowest_empty_state_percent": {"Ru 4d": 80, "Cl 3p": 16, "the rest": 4}}, "ground_state": {"method": "r²SCAN+rVV10", "program": "our DFT code", "energy_above_hull_meV_per_atom": 5, "magnetic_order": "antiferromagnetic", "kind_of_order_is_decided_in_this_method": false}, "notes_on_the_results": {"notes": ["The highest energy at which Cs 5p holds most of the states is −7.48 eV, and the next band begins 2.15 eV above that.", "The remaining notes are on the crystal's structure and ground state.", "The magnetic order is undecided, since the lowest states are too close to rank with confidence.", "A distortion to a lower symmetry strains the crystal by up to 0.4% and shifts atoms by up to 0.02 Å, which is averaged out in the structure that is given.", "The ground state leaves out spin–orbit coupling, which is strong on Ru, and can change or remove the moments, and with them the order and any gap."]}, "run_times": {"this_property": ["Our DFT code, r²SCAN+rVV10 single point with density of states (20 atoms, 75 k-points, 405-point k-mesh for the density of states, spin-polarised): 2.2 min on 16 vCPUs (Intel Xeon)."]}}